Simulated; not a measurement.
{"material": "Two layers of SnS₂, antiparallel", "series": ["Two layers of SnS₂, antiparallel: the biaxial strain changes", "Two layers of SnS₂, antiparallel: the vertical pressure changes", "One layer on SnS₂, antiparallel, on a common lattice: the upper layer changes", "SnS₂ on one layer, antiparallel, on a common lattice: the lower layer changes", "Bilayers of one compound, octahedral (T), in which one layer is the mirror image of the other: the compound changes"], "method": "Plane-wave PAW DFT in VASP, with static nuclei and a dipole correction, for a free-standing stack. It's relaxed in r²SCAN+rVV10 at 380 eV and 12×12 k-points, and again in each of rev-vdW-DF2, optB86b-vdW and LDA, on that method's own lattice. The lattice is the lone layer's. HSE06-D3(BJ) gives single points on the r²SCAN+rVV10 structures, at 350 eV and 9×9 k-points. Levels are generalised Kohn–Sham ones, on the mesh and the lines of symmetry, or for HSE06 on its mesh and at the main method's edges and valleys. Spin–orbit coupling is left out unless it's named, and starts with spin were tried in r²SCAN+rVV10. Each layer's type of structure is assumed, and it may never have been made in that form. The whole upper layer is shifted along the cell's long diagonal, and at each shift only its mean place in the plane is held. Each stacking keeps its symmetry, which in the hollows is threefold. Barriers and stresses are read from a Fourier series through those energies and slopes. Real bilayers switch by moving their walls, so the barrier gives no coercive field. The FFT grids are set by hand, so that compared runs share them, and VASP warns wherever one is under its accurate size.", "definitions": "In the eclipsed stacking the facing anions lie over each other, and the hollow ones are a third and two thirds of the cell's long diagonal from it. A stacking's letters are its planes' sites from the bottom, with capitals for the anions and a space between layers. Two layers are parallel if the sites run the same way from the first plane of each to its second. The binding energy is against the layers alone on the same lattice, per area of one interface, and a spacing is between the facing planes of atoms. The potential's step is the electrostatic potential in the vacuum above less that below, and so is positive where the dipole points up. An electron's vacuum level is that much higher below than above. The polarisation is the dipole per area, which is ε₀ times the step. The moved electrons are those that cross the middle of a gap as the layers are put together.", "known_errors": ["Against measurements, r²SCAN+rVV10's mean absolute error, as a share of their mean, is 16% for the steps of BN's and four dichalcogenides' parallel stacks of 2 to 6 layers (chiefly Wang et al., arXiv:2108.07659, and Cao et al., arXiv:2407.20303; 14 values, mostly too low; 18% in changes between like cases, with 13 of 16 the right way; mark met); 2.8% for a BN bilayer's steps up to 1.7 GPa (arXiv:2609.30491; 5 values, mostly too high; 13% in changes between like cases, with 10 of 10 the right way; mark met); 6% for the splittings at K between the layers of WSe₂ (2 values; 36% in changes between like cases, with 1 of 1 the right way; mark met); 7% for bilayers' shear modes (10 values, mostly too low; 29% in changes between like cases, with 4 of 4 the right way; mark met); 6% for their breathing modes (7 values, mostly too low; 48% in changes between like cases, with 5 of 5 the right way; mark met); 51% for a shear wall's width in WS₂ (Weston et al., arXiv:1911.12664, who don't define it; 1 value, too high; mark missed); 0.3% for hexagonal layers' lattice constants, against their bulk crystals' (11 values, mostly too high; 2.2% in changes between like cases, with 53 of 53 the right way; mark met); 1.6% for the distances between layers' middles, against their bulk crystals' (13 values, mostly too high; 3.4% in changes between like cases, with 67 of 67 the right way; mark met). The marks are our own, and were set beforehand.", "Barriers and binding energies weren't checked against measurements. In an early sample of these bilayers, the bridge's energy differs from the RPA's by 6% (40 cases, and 30% at worst) in r²SCAN+rVV10, and by 77% (40 cases, mostly above, and 124% at worst) in HSE06-D3(BJ). Neither the RPA nor HSE06-D3(BJ) has its own spacings, on which that energy depends steeply.", "The LDA has no long-range dispersion. Its binding energies in an early sample of bilayers differ from r²SCAN+rVV10's by 34% (144 cases, mostly below, and 50% at worst).", "In an early sample, Quantum ESPRESSO differs from VASP by 7% (47 cases, mostly below, and at worst −9.9 against +1.9 mV) in the step, and 11% (56 cases, mostly below, and 18% at worst) in the bridge's energy. Each such percentage is the sum of the differences' sizes over the sum of the values'. A later case can differ by more than the sample's worst.", "A Janus layer's own step differs between the codes through Quantum ESPRESSO's potentials, which were made for PBE. In one MoSSe layer its step is 11% under VASP's with PseudoDojo's and 5% over with SG15's, while harder potentials move VASP's by under 2%.", "Band edges and gaps weren't checked against measurements. These methods' gaps, HSE06's included, are usually under a free layer's quasiparticle gap."], "layers_from_the_bottom": [{"layer": "SnS₂", "structure": "octahedral (T)", "r²SCAN+rVV10": {"own_lattice_constant_A": 3.655, "strain_percent": 0.0, "size_of_its_own_step_V": 0.0}}], "symmetry": "The two hollow stackings are each other's mirror images, with the same energy and opposite dipoles. So only the first is listed, and the bridge and the eclipsed stacking have no vertical dipole.", "lattice_constant_A": {"r²SCAN+rVV10": 3.655, "rev-vdW-DF2": 3.676, "optB86b-vdW": 3.669, "LDA": 3.619}, "binding_energy_in_the_lower_hollow_meV_per_A2": {"r²SCAN+rVV10": 15.41, "LDA": 10.85}, "stackings": {"first hollow": {"sites": "AbC AcB", "spacing_A": {"r²SCAN+rVV10": 3.064, "rev-vdW-DF2": 2.937, "optB86b-vdW": 2.95, "LDA": 2.772}, "potential's_step_mV": {"r²SCAN+rVV10": 7.2, "rev-vdW-DF2": 18.7, "optB86b-vdW": 17.6, "LDA": 26.4, "HSE06-D3(BJ)": 5.6}, "upward_force_left_on_the_upper_layer_eV_per_A_per_cell": {"HSE06-D3(BJ)": -0.08}, "electrons_moved_up_1e12_per_cm2": {"r²SCAN+rVV10": [-0.22]}, "rise_of_the_mean_potential_at_the_atoms_between_the_layers_mV": {"r²SCAN+rVV10": 7.1, "rev-vdW-DF2": 19.2, "rev-vdW-DF2 with spin–orbit coupling": 19.3, "optB86b-vdW": 17.7, "LDA": 27.2, "HSE06": 5.0}, "shear_mode_of_rigid_layers_per_cm": {"r²SCAN+rVV10": 18.8, "rev-vdW-DF2": 20.4, "optB86b-vdW": 20.2, "LDA": 23.0}, "breathing_mode_of_rigid_layers_per_cm": {"r²SCAN+rVV10": 32.0, "rev-vdW-DF2": 32.5, "optB86b-vdW": 32.3, "LDA": 34.5}, "gap_eV": {"r²SCAN+rVV10": 1.828, "rev-vdW-DF2": 1.346, "rev-vdW-DF2 with spin–orbit coupling": 1.345, "optB86b-vdW": 1.371, "LDA": 1.303, "HSE06": 2.334}, "valence_and_conduction_edges_against_the_vacuum_above_eV": {"r²SCAN+rVV10": [-7.083, -5.255], "rev-vdW-DF2": [-6.89, -5.544], "rev-vdW-DF2 with spin–orbit coupling": [-6.886, -5.541], "optB86b-vdW": [-6.849, -5.478], "LDA": [-6.807, -5.503], "HSE06": [-7.37, -5.036]}, "their_places": {"r²SCAN+rVV10": ["0.32 of the way from Γ to M, with 55% and 45% on the layers from the bottom", "M, with 39% and 61% on the layers from the bottom"], "rev-vdW-DF2 with spin–orbit coupling": ["0.32 of the way from Γ to M, with 59% and 41% on the layers from the bottom", "M, with 36% and 64% on the layers from the bottom"], "HSE06": ["0.32 of the way from Γ to M, with 53% and 47% on the layers from the bottom", "M, with 41% and 59% on the layers from the bottom"]}}, "bridge": {"sites": "midway between the hollows", "energy_over_the_first_hollow_meV_per_cell": {"r²SCAN+rVV10": 16.4, "LDA": 22.12, "HSE06-D3(BJ)": 24.77}, "spacing_A": {"r²SCAN+rVV10": 3.201, "LDA": 2.945}, "upward_force_left_on_the_upper_layer_eV_per_A_per_cell": {"HSE06-D3(BJ)": -0.076}}, "eclipsed": {"sites": "AbC CbA", "energy_over_the_first_hollow_meV_per_cell": {"r²SCAN+rVV10": 73.61, "optB86b-vdW": 82.91, "LDA": 79.05, "HSE06-D3(BJ)": 111.33}, "spacing_A": {"r²SCAN+rVV10": 3.786, "rev-vdW-DF2": 3.705, "optB86b-vdW": 3.695, "LDA": 3.665}, "upward_force_left_on_the_upper_layer_eV_per_A_per_cell": {"HSE06-D3(BJ)": -0.064}}}, "sliding_between_the_hollows": {"change_in_the_step_from_the_first_to_the_second_mV": {"r²SCAN+rVV10": -14.4, "rev-vdW-DF2": -37.3, "optB86b-vdW": -35.1, "LDA": -52.7, "HSE06-D3(BJ)": -11.3}, "half_the_change_in_polarisation_pC_per_m": {"r²SCAN+rVV10": 0.064, "rev-vdW-DF2": 0.165, "optB86b-vdW": 0.156, "LDA": 0.233, "HSE06-D3(BJ)": 0.05}, "methods_agree_on_that_change's_sign": "yes", "barrier_from_the_lower_hollow_meV_per_cell": {"r²SCAN+rVV10": 16.4, "LDA": 22.12}, "barrier_from_the_lower_hollow_meV_per_A2": {"r²SCAN+rVV10": 1.418, "LDA": 1.95}, "largest_shear_stress_out_of_the_lower_hollow_MPa": {"r²SCAN+rVV10": 339.0, "optB86b-vdW": 388.0, "LDA": 478.0}}, "lone_wall_between_opposite_domains": {"model": "These are worked out from each method's sliding curve and the layer's stiffness, by the continuum Frenkel–Kontorova model of two flat sheets that share the strain, and not from a cell with a wall in it. A shear wall runs along the slip, and a tensile one across it. The width is the slip over its steepest gradient.", "layer's_C11_and_C12_N_per_m": {"r²SCAN+rVV10": [81.4, 19.9], "rev-vdW-DF2": [72.2, 17.1], "optB86b-vdW": [73.3, 17.4], "LDA": [77.5, 18.6]}, "shear_wall's_energy_eV_per_nm": {"r²SCAN+rVV10": 0.736, "rev-vdW-DF2": 0.758, "optB86b-vdW": 0.753, "LDA": 0.844}, "shear_wall's_width_nm": {"r²SCAN+rVV10": 3.88, "rev-vdW-DF2": 3.43, "optB86b-vdW": 3.48, "LDA": 3.21}, "tensile_wall's_energy_eV_per_nm": {"r²SCAN+rVV10": 1.197, "rev-vdW-DF2": 1.227, "optB86b-vdW": 1.22, "LDA": 1.369}, "tensile_wall's_width_nm": {"r²SCAN+rVV10": 6.32, "rev-vdW-DF2": 5.56, "optB86b-vdW": 5.64, "LDA": 5.2}}, "r²SCAN+rVV10_along_the_long_diagonal": {"shift_from_the_eclipsed_stacking_A": [0.0, 1.055, 2.11, 2.638, 3.165], "energy_meV_per_cell": [73.61, 47.9, 0.0, 9.37, 16.4], "spacing_A": [3.786, 3.487, 3.064, 3.142, 3.201], "potential's_step_mV": [0.0, 0.3, 7.2, 3.7, 0.0]}, "r²SCAN+rVV10_structure_in_the_first_hollow": {"cell_A": [[3.1655, -1.8276, 0.0], [3.1655, 1.8276, 0.0], [0.0, 0.0, 24.0]], "fractional_positions": {"S": "0.0000 0.0000 0.3139; 0.6667 0.6667 0.4362; 0.0000 0.0000 0.5638; 0.3333 0.3333 0.6861", "Sn": "0.3333 0.3333 0.3750; 0.6667 0.6667 0.6250"}}, "run_times": ["r²SCAN+rVV10 relaxation in VASP, 7 runs (3 to 6 atoms): 62 to 263 s each on 8 vCPUs (AMD EPYC, Intel Xeon).", "r²SCAN+rVV10 relaxation in VASP, 4 runs (6 atoms): 353 to 560 s each on 16 vCPUs (AMD EPYC).", "r²SCAN+rVV10 single point and bands in VASP (6 atoms): 90 s on 16 vCPUs (AMD EPYC).", "r²SCAN+rVV10 single points in VASP (6 atoms): 520 s on 8 vCPUs (Intel Xeon).", "rev-vdW-DF2 relaxation in VASP, 9 runs (3 to 6 atoms): 35 to 231 s each on 8 vCPUs (AMD EPYC, Intel Xeon).", "rev-vdW-DF2 single point and bands in VASP (6 atoms): 147 s on 8 vCPUs (AMD EPYC).", "rev-vdW-DF2 single point and bands with spin–orbit coupling in VASP (6 atoms): 233 s on 16 vCPUs (AMD EPYC).", "rev-vdW-DF2 single points in VASP (6 atoms): 288 s on 8 vCPUs (AMD EPYC).", "optB86b-vdW relaxation in VASP, 9 runs (3 to 6 atoms): 33 to 291 s each on 8 vCPUs (AMD EPYC, Intel Xeon).", "optB86b-vdW single point and bands in VASP (6 atoms): 107 s on 8 vCPUs (AMD EPYC).", "optB86b-vdW single points in VASP (6 atoms): 294 s on 8 vCPUs (AMD EPYC).", "LDA relaxation in VASP, 9 runs (3 to 6 atoms): 18 to 276 s each on 8 vCPUs (AMD EPYC, Intel Xeon).", "LDA single point and bands in VASP (6 atoms): 110 s on 8 vCPUs (AMD EPYC).", "LDA single points in VASP (6 atoms): 195 s on 8 vCPUs (AMD EPYC).", "HSE06-D3(BJ) single point in VASP, 3 runs (6 atoms): 634 to 1,310 s each on 32 vCPUs (AMD EPYC).", "r²SCAN+rVV10 single points with spin in VASP (6 atoms): 470 s on 8 vCPUs (Intel Xeon).", "r²SCAN+rVV10 single points of the layers, together and alone, in VASP (6 atoms): 276 s on 8 vCPUs (Intel Xeon)."]}